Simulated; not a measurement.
{"formula": "MgCo2S4", "space_group": "Fd-3m", "property": "electric field gradients and quadrupole couplings", "method": {"name": "r²SCAN", "program": "dft", "known_error": "In our tests on 74 crystals, 83 quadrupole couplings of various elements lay typically 10% from the measured ones, and within 25% four times in five, though small ones can be far off."}, "notes": ["The gradients are for atoms at rest. Vzz is the tensor's principal value of largest size. A coupling is the size of eQVzz/h, for the isotope's tabulated quadrupole moment Q (Stone, IAEA, INDC(NDS)-0833, 2021).", "The remaining notes are on the crystal's structure and ground state.", "The gap in r²SCAN is typically 20 to 30% too narrow, by our tests."], "structure": {"origin_choice": 2, "cell": {"a": 9.758}, "sites": [["Mg", "8a", 0.125, 0.125, 0.125], ["Co", "16d", 0.5, 0.5, 0.5], ["S", "32e", 0.2674, 0.2674, 0.2674]], "relaxed_in": "r²SCAN", "starting_structure": "a calculated one from the Materials Project"}, "values": {"sites": {"Mg": {"Vzz_1e21_V_per_m2": 0.0}, "Co": {"Vzz_1e21_V_per_m2": -1.43, "asymmetry": 0.0, "Vzz_axis": "along ⟨111⟩", "isotope": "59Co", "quadrupole_coupling_size_MHz": 14.5, "highest_NQR_line_MHz": 3.11}, "S": {"Vzz_1e21_V_per_m2": -2.55, "asymmetry": 0.0, "isotope": "33S", "quadrupole_coupling_size_MHz": 4.29, "highest_NQR_line_MHz": 2.14}}}, "ground_state": {"method": "r²SCAN", "program": "dft", "energy_above_hull_meV_per_atom": 71, "magnetic_order": "none"}, "notes_on_the_results": {"notes": ["Among the atoms of Co, Vzz lies along 4 different directions.", "By Löwdin's projections, Co's d orbitals hold 7.73 electrons, and dxy + dx²−y² − (dxz + dyz)/2 − dz² is +0.03, with z along the axis of Vzz. These counts move charge from anions to cations, so they compare only between sites with like neighbours, and to about 0.03 electron. A positive imbalance makes Vzz more positive, but uneven p orbitals, which aren't counted, often outweigh it."]}, "run_times": {"this_property": ["r²SCAN single point with electric field gradients (14 atoms, 6×6×6 k-mesh): 8 s on 4 vCPUs (AMD EPYC).", "r²SCAN single point (14 atoms, 6×6×6 k-mesh): 12 s on 4 vCPUs (AMD EPYC).", "Together these used 80 vCPU-seconds."]}}